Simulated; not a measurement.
{"material": "amorphous SiO₂/largely crystalline HfO₂ with an oxide layer of 50% P and 50% V, at 10.9×10¹⁴ cations/cm²", "family": "thinner and thicker dipole layers between amorphous silica and largely crystalline hafnia", "design": {"dopant": "P", "codopant": "V", "share": 50, "cations": 12}, "added_cations_1e14_per_cm2": {"P": 5.44, "V": 5.44}, "method": "Learned potentials made this structure. NEP89 quenched the two films, and PET-MAD relaxed them, and then, with every mass set to 25 u, melted the middle of the stack at 5000 K, held it at 3200 K for 4.5 ps, cooled it to 1400 K in 9 ps and then to 100 K, and relaxed it. r²SCAN at 500 eV (PAW, Γ point, dipole correction) then relaxed it for up to 12 steps, towards 0.12 eV/Å. Atoms tagged 0 stayed where the potentials put them, and those tagged 2 moved as one body. The undoped stacks' and crystalline oxides' values were calculated beforehand in the DFT code, with the same PAW files. A threshold shift is the vacuum step of a blank, which is the same stack with a layer of HfO₂, less this stack's. In trials with P alone, at eight cations a cell, no chain of bonds joined the silica to the hafnia in 3 of 16 cells. The shift of such a cell is that of two separate faces with the oxide between them, and not of a bonded gate stack. The blank's layer has as many cations as this one. What HSE06 adds to the blank is taken from a blank with eight. No cell was tested for whether bonds still join the silica to the hafnia.", "check_against_measurements": "At this dose the method failed its check. With La, Al and Y, mean shifts from the blank were 0.37 V off, where predicting no shift gives 0.29, though the three came out in the measured order. From the stack with no layer, which wasn't the check's zero, they were 0.20 V off. The measured values were interpolated or scaled from other doses, and the other elements and quantities are unchecked at this one. No measured shift was compared for P. No measured shift was compared for V.", "limits": "There is no silicon channel, gate metal or fixed charge, and the layer was put at the interface by hand. The potentials have no explicit long-range electrostatics. PET-MAD's energies favour large dipoles more than r²SCAN's do, so it probably exaggerates differences between layers. The slab's free faces can set its gap. The melt's height is fixed by an assumed volume for each oxide, which the added thickness mostly repeats.", "note": "This is one small glass. Its step scatters from glass to glass by 0.6 to 1.2 V, depending on the layer, so only the mean of many is a prediction. A state's shares are as the DFT code divides it among the atoms, and another division would give other shares.", "zero_of_the_shifts": "The blank only adds HfO₂ to HfO₂, which should shift nothing, yet its vacuum step lies 0.41 ± 0.05 V from that of the stack with no layer, for an unknown cause. So the zero of these shifts is unsure by about that much, and those from the blank were mostly more negative than the measured ones.", "r2SCAN": {"vacuum_step_hafnia_less_silica_eV": -0.48, "slab_gap_eV": 0.971, "highest_filled_state_shares": {"O": 0.97, "Si": 0.0, "Hf": 0.0, "V": 0.03, "P": 0.0}, "lowest_empty_state_shares": {"O": 0.23, "Si": 0.0, "Hf": 0.0, "V": 0.76, "P": 0.01}, "threshold_shift_V": -0.859, "largest_force_left_eV_per_angstrom": 0.125, "dopants": {"P": {"effective_coordination_number": 3.87, "oxygen_bond_angstrom": 1.532, "share_of_its_oxygens_on_Si": 0.19, "share_of_its_oxygens_on_Hf": 0.33}, "V": {"effective_coordination_number": 3.84, "oxygen_bond_angstrom": 1.722, "share_of_its_oxygens_on_Si": 0.17, "share_of_its_oxygens_on_Hf": 0.38}}, "Si_O_Si_bridges": 44, "oxygens_on_one_Si": 8, "O_O_bonds": 0}, "structure_from_the_learned_potentials": {"cell_angstrom": [10.5, 10.5, 32.0], "elements": "O O O O O O O O O O Si O O Si O Si O Si Si Si O O Si O Si Si O O O O O O O O O Si Si Si Si O O O O Si Si Si Si O O O O O O Si O Si Si Si O Si Si O O O Si O O O O O O O Hf O O Hf O O O Hf Hf O Hf O Hf Hf Hf Hf O Hf O O Hf O O O Hf Hf Hf O O O O O O O O O O O O Hf Hf O Hf Hf O O O Hf O O Hf O O O O O Hf O O O O O O Hf O O Hf O O O O Hf V O O V O O O O V V P O O O O O O O O P O O O O O V O P P P O V O P O O O O O O O O", "tags": "000000101001100110010111001110000001011111110011010100101011101010111111111211222211112211212122112222211112221211221211111121212122122122112222111111111111111111111111111111111111111111", "positions_angstrom": [[5.554, 1.892, 6.345], [6.562, 4.452, 5.836], [10.26, 9.547, 7.782], [0.335, 1.472, 8.901], [4.855, 10.169, 7.709], [3.696, 0.195, 5.368], [8.187, 5.1, 12.002], [0.95, 10.071, 5.455], [7.725, 7.022, 16.173], [6.982, 8.707, 7.81], [5.445, 3.518, 6.639], [3.193, 5.461, 12.806], [4.181, 0.921, 11.994], [2.313, 3.588, 6.272], [0.058, 5.784, 8.047], [3.653, 6.981, 9.869], [9.691, 8.151, 15.02], [0.138, 5.9, 6.433], [1.889, 1.726, 8.504], [4.852, 7.896, 12.639], [4.656, 7.613, 8.614], [2.035, 6.886, 9.508], [0.405, 7.72, 14.052], [8.13, 3.848, 9.743], [2.177, 0.62, 5.828], [10.296, 10.442, 9.11], [10.039, 0.03, 15.473], [1.467, 1.428, 12.142], [9.795, 2.959, 11.705], [8.821, 9.131, 5.751], [3.919, 3.954, 6.181], [5.776, 3.847, 8.229], [0.394, 7.495, 6.083], [2.238, 0.575, 7.437], [6.264, 9.827, 5.569], [5.619, 0.412, 12.558], [7.304, 8.705, 6.196], [2.908, 1.694, 11.392], [0.493, 6.266, 9.531], [0.273, 8.42, 12.617], [8.668, 0.184, 9.496], [6.479, 5.785, 10.171], [3.925, 7.808, 11.272], [3.978, 4.618, 11.654], [7.601, 5.665, 6.279], [6.919, 4.729, 9.033], [7.576, 10.14, 10.58], [5.542, 9.32, 12.706], [7.612, 5.646, 7.901], [3.941, 5.425, 10.242], [9.173, 5.46, 5.832], [5.938, 0.993, 14.034], [2.057, 3.175, 7.82], [10.387, 9.056, 6.239], [0.436, 9.757, 10.415], [5.102, 0.3, 6.225], [6.624, 5.521, 11.776], [5.566, 8.991, 8.575], [0.052, 4.998, 10.475], [0.363, 2.435, 12.79], [9.166, 4.25, 10.956], [7.103, 7.134, 5.742], [6.05, 6.802, 12.577], [1.957, 2.213, 5.406], [10.035, 8.64, 11.201], [1.336, 4.87, 5.922], [6.179, 9.483, 9.991], [8.488, 9.074, 11.442], [3.17, 3.267, 11.5], [10.03, 7.401, 10.169], [2.793, 1.413, 9.803], [6.906, 0.743, 11.595], [4.454, 2.817, 20.927], [1.29, 4.292, 22.832], [8.288, 6.924, 22.78], [1.306, 7.102, 25.099], [8.315, 9.521, 22.449], [8.298, 4.334, 22.781], [8.306, 5.737, 26.575], [10.056, 4.438, 26.204], [4.808, 1.853, 25.102], [4.808, 5.734, 26.571], [10.124, 5.517, 22.424], [10.093, 4.033, 21.001], [1.249, 2.817, 21.368], [10.268, 8.572, 18.768], [6.554, 9.686, 26.201], [6.559, 4.441, 26.202], [5.14, 1.808, 16.391], [6.458, 0.252, 22.485], [6.555, 8.214, 24.809], [4.963, 4.25, 22.396], [1.305, 1.852, 25.103], [1.353, 6.784, 23.05], [1.305, 8.542, 26.624], [8.304, 0.484, 26.579], [4.666, 8.058, 21.233], [10.178, 10.495, 22.477], [10.054, 9.688, 26.202], [3.057, 2.963, 24.818], [10.056, 2.964, 24.816], [8.303, 8.543, 26.621], [4.81, 3.294, 26.628], [5.581, 9.784, 16.147], [1.36, 9.451, 22.92], [4.815, 6.787, 22.969], [6.398, 9.331, 20.951], [4.803, 0.484, 26.574], [10.056, 8.213, 24.812], [3.056, 8.215, 24.812], [2.913, 1.505, 21.043], [8.306, 7.102, 25.097], [3.094, 5.35, 22.52], [10.498, 6.747, 20.906], [4.805, 7.102, 25.097], [3.057, 4.438, 26.204], [1.348, 1.514, 23.02], [1.307, 5.733, 26.572], [6.467, 6.887, 21.042], [6.612, 5.446, 22.507], [0.126, 9.4, 20.694], [4.294, 1.973, 18.918], [1.459, 8.006, 21.425], [2.871, 4.007, 20.961], [8.307, 3.295, 26.629], [8.078, 1.578, 22.91], [10.053, 5.685, 24.616], [3.528, 10.032, 18.024], [8.306, 1.851, 25.104], [4.873, 1.591, 22.751], [1.305, 3.291, 26.632], [3.048, 0.436, 24.618], [6.667, 3.135, 18.384], [3.056, 5.687, 24.618], [10.052, 0.435, 24.619], [3.059, 0.153, 22.53], [4.806, 8.542, 26.625], [6.553, 0.436, 24.618], [8.536, 2.836, 21.336], [4.814, 9.52, 22.809], [1.303, 0.483, 26.576], [6.558, 5.686, 24.614], [6.559, 2.964, 24.815], [3.054, 9.689, 26.202], [3.993, 1.196, 17.517], [4.025, 7.784, 14.093], [7.218, 4.343, 20.541], [0.871, 1.72, 17.844], [10.1, 1.519, 21.269], [3.072, 9.292, 21.007], [4.365, 7.907, 19.005], [6.492, 1.702, 20.521], [1.89, 5.074, 13.978], [8.43, 6.033, 17.232], [9.513, 1.529, 15.415], [0.476, 6.14, 13.807], [3.073, 6.735, 21.092], [6.763, 0.634, 18.11], [3.266, 10.074, 15.056], [1.245, 3.505, 13.613], [0.532, 0.167, 18.237], [6.925, 5.634, 18.381], [1.027, 2.653, 19.186], [8.993, 9.316, 15.758], [8.065, 1.667, 15.739], [1.869, 8.221, 18.554], [4.98, 4.463, 19.586], [8.503, 8.237, 19.886], [9.859, 6.836, 18.02], [7.747, 8.164, 21.315], [2.468, 5.124, 15.434], [3.319, 8.502, 18.114], [6.427, 4.492, 19.194], [7.147, 1.741, 19.009], [2.451, 1.806, 17.039], [6.342, 0.585, 15.699], [1.726, 8.114, 14.894], [3.185, 8.62, 15.136], [9.031, 9.233, 17.261], [7.732, 9.705, 15.08], [10.368, 2.31, 16.413], [8.915, 4.709, 16.464], [3.492, 7.98, 16.585], [8.596, 1.999, 19.34], [5.531, 4.335, 12.078], [9.856, 1.858, 13.947]]}, "structure_after_r2SCAN": {"cell_angstrom": [10.5, 10.5, 32.0], "elements": "O O O O O O O O O O Si O O Si O Si O Si Si Si O O Si O Si Si O O O O O O O O O Si Si Si Si O O O O Si Si Si Si O O O O O O Si O Si Si Si O Si Si O O O Si O O O O O O O Hf O O Hf O O O Hf Hf O Hf O Hf Hf Hf Hf O Hf O O Hf O O O Hf Hf Hf O O O O O O O O O O O O Hf Hf O Hf Hf O O O Hf O O Hf O O O O O Hf O O O O O O Hf O O Hf O O O O Hf V O O V O O O O V V P O O O O O O O O P O O O O O V O P P P O V O P O O O O O O O O", "tags": "000000101001100110010111001110000001011111110011010100101011101010111111111211222211112211212122112222211112221211221211111121212122122122112222111111111111111111111111111111111111111111", "positions_angstrom": [[5.554, 1.892, 6.345], [6.562, 4.452, 5.836], [10.26, 9.547, 7.782], [0.335, 1.472, 8.901], [4.855, 10.169, 7.709], [3.696, 0.195, 5.368], [8.213, 5.071, 11.985], [0.95, 10.071, 5.455], [7.782, 6.813, 15.904], [6.982, 8.707, 7.81], [5.445, 3.518, 6.639], [3.182, 5.386, 12.766], [4.214, 0.856, 11.922], [2.313, 3.588, 6.272], [0.058, 5.784, 8.047], [3.663, 6.959, 9.845], [9.551, 8.068, 14.741], [0.138, 5.9, 6.433], [1.889, 1.726, 8.504], [4.885, 7.877, 12.583], [4.656, 7.613, 8.614], [2.043, 6.875, 9.501], [0.379, 7.642, 13.95], [8.143, 3.848, 9.718], [2.177, 0.62, 5.828], [10.296, 10.442, 9.11], [9.906, -0.145, 15.28], [1.513, 1.373, 12.051], [9.842, 2.934, 11.625], [8.821, 9.131, 5.751], [3.919, 3.954, 6.181], [5.776, 3.847, 8.229], [0.394, 7.495, 6.083], [2.238, 0.575, 7.437], [6.264, 9.827, 5.569], [5.652, 0.385, 12.502], [7.304, 8.705, 6.196], [2.956, 1.649, 11.334], [0.502, 6.268, 9.521], [0.374, 8.376, 12.526], [8.672, 0.17, 9.475], [6.494, 5.784, 10.171], [3.96, 7.793, 11.227], [3.998, 4.58, 11.616], [7.601, 5.665, 6.279], [6.919, 4.729, 9.033], [7.599, 10.112, 10.561], [5.576, 9.298, 12.702], [7.612, 5.646, 7.901], [3.951, 5.402, 10.212], [9.173, 5.46, 5.832], [5.982, 1.038, 13.932], [2.057, 3.175, 7.82], [10.387, 9.056, 6.239], [0.46, 9.756, 10.394], [5.102, 0.3, 6.225], [6.65, 5.493, 11.772], [5.566, 8.991, 8.575], [0.065, 5.009, 10.469], [0.409, 2.374, 12.691], [9.186, 4.239, 10.929], [7.103, 7.134, 5.742], [6.081, 6.784, 12.556], [1.957, 2.213, 5.406], [10.066, 8.63, 11.164], [1.336, 4.87, 5.922], [6.199, 9.445, 9.991], [8.526, 9.071, 11.436], [3.22, 3.217, 11.44], [10.024, 7.411, 10.113], [2.839, 1.382, 9.749], [6.932, 0.73, 11.542], [4.8, 2.481, 20.606], [1.639, 3.944, 22.493], [8.63, 6.583, 22.418], [1.657, 6.738, 24.747], [8.648, 9.165, 22.119], [8.659, 3.993, 22.445], [8.656, 5.373, 26.223], [10.407, 4.073, 25.852], [5.159, 1.489, 24.75], [5.159, 5.37, 26.219], [10.486, 5.173, 22.06], [10.45, 3.687, 20.65], [1.608, 2.473, 21.049], [10.506, 8.266, 18.431], [6.905, 9.322, 25.849], [6.909, 4.077, 25.85], [5.394, 1.969, 16.228], [6.802, -0.107, 22.151], [6.905, 7.849, 24.457], [5.309, 3.911, 22.048], [1.656, 1.487, 24.752], [1.706, 6.444, 22.669], [1.655, 8.178, 26.272], [8.655, 0.12, 26.227], [5.017, 7.736, 20.903], [10.517, 10.138, 22.14], [10.405, 9.324, 25.85], [3.408, 2.599, 24.466], [10.407, 2.599, 24.464], [8.654, 8.179, 26.269], [5.16, 2.93, 26.277], [5.321, 10.079, 16.205], [1.696, 9.095, 22.544], [5.158, 6.435, 22.627], [6.754, 8.997, 20.598], [5.153, 0.12, 26.222], [10.407, 7.849, 24.46], [3.407, 7.85, 24.46], [3.269, 1.175, 20.717], [8.656, 6.737, 24.745], [3.436, 5.027, 22.162], [10.837, 6.388, 20.526], [5.156, 6.738, 24.746], [3.408, 4.073, 25.852], [1.708, 1.155, 22.677], [1.657, 5.369, 26.22], [6.791, 6.538, 20.706], [6.952, 5.093, 22.168], [0.388, 9.06, 20.36], [4.58, 1.596, 18.606], [1.795, 7.67, 21.014], [3.219, 3.675, 20.615], [8.658, 2.93, 26.277], [8.418, 1.223, 22.559], [10.404, 5.321, 24.265], [3.523, 9.833, 17.939], [8.657, 1.487, 24.752], [5.229, 1.242, 22.408], [1.656, 2.927, 26.28], [3.399, 0.072, 24.266], [7.086, 2.847, 18.066], [3.407, 5.322, 24.266], [10.402, 0.071, 24.267], [3.397, -0.195, 22.191], [5.156, 8.178, 26.273], [6.904, 0.072, 24.266], [8.902, 2.494, 21.015], [5.164, 9.168, 22.476], [1.654, 0.119, 26.224], [6.908, 5.322, 24.262], [6.909, 2.6, 24.463], [3.405, 9.325, 25.85], [4.23, 0.878, 17.191], [3.958, 7.691, 13.945], [7.561, 4.008, 20.232], [1.138, 1.359, 17.492], [10.452, 1.188, 20.964], [3.422, 8.967, 20.677], [4.666, 7.702, 18.67], [6.811, 1.376, 20.152], [1.873, 5.003, 13.92], [8.657, 5.793, 16.798], [9.561, 1.382, 15.234], [0.479, 6.066, 13.666], [3.44, 6.405, 20.734], [7.077, 0.402, 17.714], [3.196, 9.968, 14.835], [1.261, 3.416, 13.574], [0.791, -0.228, 17.784], [7.326, 5.32, 18.097], [1.34, 2.211, 18.862], [8.88, 9.143, 15.638], [8.125, 1.661, 15.518], [2.116, 7.846, 18.466], [5.335, 4.122, 19.23], [8.814, 7.779, 19.554], [10.143, 6.611, 17.469], [8.084, 7.801, 21.0], [2.428, 5.09, 15.381], [3.501, 8.301, 17.948], [6.79, 4.176, 18.882], [7.494, 1.437, 18.684], [2.704, 1.505, 16.661], [6.384, 0.715, 15.617], [1.663, 8.008, 14.868], [3.14, 8.517, 14.994], [9.092, 8.985, 17.111], [7.547, 9.572, 15.144], [10.513, 2.068, 16.212], [9.082, 4.534, 15.89], [3.575, 7.876, 16.383], [8.951, 1.595, 19.025], [5.55, 4.312, 12.048], [9.914, 1.675, 13.767]]}, "run_times": ["melt and quench of 2 cells with the learned potential PET-MAD, 64 runs (186 atoms): 2,482 to 6,458 s each on 4 vCPUs (AMD EPYC, Intel Xeon).", "r²SCAN relaxation, 127 runs (186 atoms): 178 to 1,046 s each on 16 vCPUs (AMD EPYC, Intel Xeon).", "HSE06 single point, 4 runs (186 atoms): 775 to 1,343 s each on 16 vCPUs (AMD EPYC, Intel Xeon)."]}